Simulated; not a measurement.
{"formula": "CoNi", "space_group": "P-3m1", "property": "electric field gradients and quadrupole couplings", "method": {"name": "r²SCAN", "program": "our DFT code", "known_error": "In our tests on 74 crystals, none a known magnet or with a U, 83 quadrupole couplings lay typically 10% from the measured ones, but small ones can be far off, and in four salts with nearly degenerate d orbitals Fe's Mössbauer splittings were mostly 1.6 to 3 times too large."}, "notes": ["The gradients are for atoms at rest. Vzz is the tensor's principal value of largest size. A coupling is the size of eQVzz/h, for the isotope's tabulated quadrupole moment Q (Stone, IAEA, INDC(NDS)-0833, 2021).", "The gradient at Ni is less sure than the known error says. In our repeats of gradients over 0.3 × 10²¹ V/m² that passed our other checks, our DFT code's and VASP's sizes differed by over a quarter at 17 of 48 sites of Ni and 12 of 44 of Ir, against 4% of all others.", "The gradients are those of the magnetic state, whose order, uneven filling of the orbitals or slight distortion can give a site a gradient or an asymmetry that the structure's symmetry forbids. Where it makes a site's atoms differ, the largest is given. An NQR line leaves out the hyperfine field of that order, which would split it.", "The remaining notes are on the crystal's structure and ground state.", "r²SCAN puts the magnetic metals Cr, Fe and Co too low in energy beside many of their compounds, so one that has been made can seem unstable, most of all where that element is among its competing phases.", "r²SCAN can give a metal moments that are too large, or that the real one lacks, and can choose the wrong order."], "caution": "Some of these results are doubtful; see the notes after them.", "values": {"sites": {"Co": {"Vzz_1e21_V_per_m2": 1.11, "asymmetry": 0.0, "Vzz_axis": "along c", "isotope": "59Co", "quadrupole_coupling_size_MHz": 11.3, "highest_NQR_line_MHz": 2.41}, "Ni": {"Vzz_1e21_V_per_m2": 0.08, "asymmetry": 0.0, "isotope": "61Ni", "quadrupole_coupling_size_MHz": 0.3, "highest_NQR_line_MHz": 0.15}}}, "structure": {"cell": {"a": 2.467, "c": 8.044}, "sites": [["Co", "2d", "1/3", "2/3", 0.122], ["Ni", "2d", "1/3", "2/3", 0.6268]], "relaxed_in": "r²SCAN", "starting_structure": "a calculated one from the Alexandria database"}, "ground_state": {"method": "r²SCAN", "program": "our DFT code", "energy_above_hull_meV_per_atom": 22, "magnetic_order": "ferromagnetic"}, "notes_on_the_results": {"notes": ["By Löwdin's projections, Co's d orbitals hold 7.77 electrons, and dxy + dx²−y² − (dxz + dyz)/2 − dz² is +0.04, with z along the axis of Vzz. These counts move charge from anions to cations, so they compare only between sites with like neighbours, and to about 0.03 electron. A positive imbalance makes Vzz more positive, but uneven p orbitals, which aren't counted, often outweigh it.", "At Ni, a coarser mesh of k-points may change the gradient by up to a quarter, or by 0.04 × 10²¹ V/m² where it is small.", "The remaining notes are on the crystal's structure and ground state.", "The crystal lies 22 meV per atom above another structure of this formula, one from our own calculations in space group Pmma."]}, "run_times": {"this_property": ["Our DFT code, r²SCAN single point with electric field gradients, 2 runs (4 atoms, spin-polarised): 53 s (10,890 k-points) and 1.9 min (24,300 k-points) on 16 vCPUs (AMD EPYC).", "Our DFT code, r²SCAN single point (4 atoms, 7,290 k-points, spin-polarised): 37 s on 16 vCPUs (AMD EPYC).", "Together these used 55 vCPU-minutes."]}}